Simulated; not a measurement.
{"material": "amorphous SiO₂/largely crystalline HfO₂ with an oxide layer of 75% Pm and 25% W", "family": "dipole layers between amorphous silica and largely crystalline hafnia", "design": {"dopant": "W", "codopant": "Pm", "share": 75}, "added_cations_1e14_per_cm2": {"Pm": 5.44, "W": 1.81}, "method": "Learned potentials made this structure. NEP89 quenched the two films, and PET-MAD relaxed them, and then, with every mass set to 25 u, melted the middle of the stack at 5000 K, held it at 3200 K for 4.5 ps, cooled it to 1400 K in 9 ps and then to 100 K, and relaxed it. r²SCAN in our DFT code at 500 eV (PAW, Γ point, dipole correction) then relaxed it for up to 12 steps, towards 0.12 eV/Å. Atoms tagged 0 stayed where the potentials put them, and those tagged 2 moved as one body. The undoped stacks' and crystalline oxides' values were calculated beforehand in our DFT code, with the same PAW files. A threshold shift is the vacuum step of a blank, which is the same stack with a layer of HfO₂, less this stack's. The learned potential is poor for open 4f shells, so it melted La in place of Pm, and only the DFT relaxation tells the two apart. There Pm is trivalent, with its 4f electrons held in the core, so their levels are left out of the gap.", "check_against_measurements": "This method missed its check: for six elements, differences between mean shifts were 0.32 V off, where 0.25 was allowed and predicting no change gives 0.44. That supports a large change's direction, and not its size. The other quantities are unchecked. No measured shift was compared for Pm. No measured shift was compared for W.", "limits": "There is no silicon channel, gate metal or fixed charge, and the layer was put at the interface by hand. The potentials have no explicit long-range electrostatics. PET-MAD's energies favour large dipoles more than r²SCAN's do, so it probably exaggerates differences between layers. The slab's free faces can set its gap. The melt's height is fixed by an assumed volume for each oxide, which the added thickness mostly repeats.", "note": "This is one small glass. Its step scatters from glass to glass by 0.6 to 1.2 V, depending on the layer, so only the mean of many is a prediction. A state's shares are as our DFT code divides it among the atoms, and another division would give other shares.", "caution": "Some of these results are doubtful; see the notes after them.", "zero_of_the_shifts": "The blank only adds HfO₂ to HfO₂, which should shift nothing, yet its vacuum step lies 0.26 ± 0.05 V from that of the stack with no layer, for an unknown cause. So the zero of these shifts is unsure by about that much, and those from the blank were mostly more negative than the measured ones.", "threshold_shift_of_all_cells_V": {"mean": -0.418, "standard_error": 0.075, "cells": 128, "mean_from_the_stack_with_no_layer": -0.153}, "r2SCAN": {"vacuum_step_hafnia_less_silica_eV": -1.18, "slab_gap_eV": 3.265, "highest_filled_state_shares": {"Si": 0.0, "O": 0.95, "Hf": 0.05, "Pm": 0.0, "W": 0.0}, "lowest_empty_state_shares": {"Si": 0.0, "O": 0.42, "Hf": 0.07, "Pm": 0.03, "W": 0.48}, "threshold_shift_V": -0.912, "largest_force_left_eV_per_angstrom": 0.077, "dopants": {"Pm": {"effective_coordination_number": 5.64, "oxygen_bond_angstrom": 2.392, "share_of_its_oxygens_on_Si": 0.38, "share_of_its_oxygens_on_Hf": 0.66}, "W": {"effective_coordination_number": 4.88, "oxygen_bond_angstrom": 1.858, "share_of_its_oxygens_on_Si": 0.18, "share_of_its_oxygens_on_Hf": 0.36}}, "Si_O_Si_bridges": 41, "oxygens_on_one_Si": 14, "O_O_bonds": 0}, "structure_from_the_learned_potentials": {"cell_angstrom": [10.5, 10.5, 30.0], "elements": "Si O Si Si Si O O O O Si O O Si O O O O O Si O O Si O O Si Si O Si O Si O O O O Si O O Si O Si O O O Si Si O Si Si Si O Si O O O Si O O O O O O O O Si O O O O O Si O O O Hf Hf Hf Hf Hf Hf O Hf O Hf O O O O O Hf Hf O O O O Hf O O O Hf O O O O O Hf O O O O Hf Hf Hf Hf O O O O O O O O Hf O Hf O O O Hf O O O O Hf O O O O Hf O Hf O O Hf O Pm O W O O O O Pm O Pm O O W O Pm Pm O O Pm O O O O", "tags": "11110110001110111110001100100110001001000111100100111100011001000011011112122121111121212221122221111212121121221211221111211221112211222222122211111111111111111111111", "positions_angstrom": [[9.379, 8.081, 11.906], [1.034, 1.254, 14.506], [6.383, 6.033, 10.734], [2.695, 7.914, 9.538], [8.864, 7.868, 6.514], [3.752, 3.085, 16.767], [10.403, 2.036, 12.261], [5.533, 2.681, 6.851], [7.373, 4.471, 6.211], [2.384, 2.802, 9.067], [9.162, 7.432, 18.141], [9.3, 3.821, 10.489], [2.093, 6.778, 15.418], [10.433, 10.126, 8.742], [3.369, 9.408, 9.564], [8.966, 1.244, 10.005], [7.641, 9.619, 10.021], [3.246, 1.647, 9.818], [7.804, 8.078, 9.539], [9.747, 3.645, 5.563], [7.304, 3.575, 8.656], [9.928, 2.061, 5.943], [8.165, 7.774, 12.919], [0.176, 7.496, 12.61], [4.35, 5.27, 8.971], [6.373, 3.944, 7.362], [2.285, 7.565, 11.085], [0.784, 9.171, 7.73], [3.167, 4.187, 8.852], [9.758, 1.528, 17.491], [1.475, 3.894, 14.83], [6.188, 0.344, 5.833], [8.029, 0.079, 7.678], [1.421, 7.861, 8.416], [0.118, 3.22, 11.143], [2.064, 2.247, 7.604], [4.922, 0.519, 8.185], [5.86, 0.635, 12.46], [10.311, 8.581, 6.593], [8.949, 4.845, 6.344], [3.718, 6.763, 9.051], [2.351, 6.811, 13.785], [6.419, 7.404, 14.741], [8.545, 4.438, 9.229], [4.182, 0.334, 9.651], [1.906, 10.106, 7.047], [2.13, 1.106, 6.47], [8.401, 0.127, 11.031], [5.07, 1.144, 6.685], [5.334, 5.141, 7.703], [1.786, 7.807, 12.622], [6.335, 6.049, 12.332], [5.064, 0.373, 11.034], [7.754, 5.596, 10.009], [7.746, 10.481, 6.072], [3.649, 1.097, 5.887], [9.071, 6.394, 5.839], [5.181, 5.047, 10.33], [5.542, 1.904, 13.408], [9.815, 1.931, 7.572], [0.899, 1.515, 5.472], [9.136, 7.621, 10.397], [9.45, 4.824, 7.901], [9.256, 0.728, 8.511], [8.181, 7.773, 7.999], [7.981, 8.925, 5.633], [9.64, 2.829, 16.551], [9.48, 9.738, 11.908], [8.751, 1.072, 5.355], [7.218, 6.58, 13.576], [6.353, 7.523, 10.062], [1.018, 2.908, 9.858], [1.8, 7.479, 18.703], [7.044, 9.202, 24.216], [4.66, 5.314, 17.378], [8.794, 6.618, 23.117], [5.292, 1.366, 23.114], [3.621, 3.242, 20.595], [5.292, 6.615, 23.118], [2.934, 2.231, 13.017], [6.969, 5.266, 20.453], [3.576, 4.868, 19.106], [2.854, 9.002, 17.77], [5.57, 9.833, 13.441], [1.791, 10.497, 24.585], [10.2, 0.05, 16.886], [0.047, 5.209, 22.638], [1.958, 1.208, 21.089], [0.043, 9.204, 24.216], [1.792, 6.616, 23.121], [0.039, 10.458, 22.632], [1.708, 3.758, 20.756], [2.397, 8.336, 15.905], [3.541, 10.454, 22.63], [0.043, 3.952, 24.218], [7.044, 2.479, 22.826], [1.79, 2.803, 24.642], [5.612, 3.827, 20.424], [10.303, 4.367, 20.711], [7.426, 0.818, 12.068], [4.234, 7.315, 18.046], [8.794, 8.053, 24.644], [9.07, 1.293, 21.026], [5.292, 10.494, 24.587], [5.825, 8.235, 19.132], [0.044, 7.735, 22.826], [0.672, 6.237, 15.977], [6.2, 4.633, 16.399], [8.791, 10.495, 24.591], [3.53, 0.053, 20.399], [8.794, 1.367, 23.116], [3.543, 9.202, 24.215], [10.452, 7.284, 19.644], [1.792, 8.056, 24.645], [4.948, 1.392, 21.03], [0.1, 5.263, 18.995], [7.045, 10.452, 22.631], [3.542, 7.728, 22.829], [7.272, 9.443, 19.583], [1.93, 10.071, 19.212], [8.344, 0.974, 18.112], [8.574, 9.368, 17.925], [0.042, 2.486, 22.824], [6.656, 9.419, 15.266], [6.592, 8.746, 17.245], [7.044, 7.729, 22.827], [8.79, 5.244, 24.588], [3.259, 6.705, 20.045], [4.015, 8.597, 20.288], [8.397, 3.802, 20.236], [5.293, 2.802, 24.641], [3.539, 5.202, 22.635], [0.237, 0.507, 20.266], [1.551, 6.63, 21.032], [7.04, 5.203, 22.633], [3.542, 2.479, 22.827], [5.291, 5.244, 24.591], [3.541, 3.951, 24.218], [8.794, 2.803, 24.644], [1.79, 1.368, 23.113], [0.218, 1.921, 18.774], [5.293, 8.054, 24.641], [7.043, 3.95, 24.216], [1.792, 5.246, 24.597], [8.058, 6.26, 16.472], [6.552, 6.213, 18.644], [1.343, 2.773, 13.485], [8.578, 8.666, 15.829], [3.194, 5.75, 16.122], [7.883, 0.47, 14.866], [4.567, 10.138, 18.511], [1.176, 4.219, 17.102], [5.974, 2.089, 17.802], [10.029, 9.997, 14.561], [3.487, 1.91, 19.072], [5.307, 0.554, 15.905], [4.327, 1.478, 17.389], [0.978, 4.164, 12.161], [3.328, 0.198, 14.306], [6.852, 2.556, 15.214], [9.969, 9.278, 19.628], [1.921, 9.329, 13.127], [7.084, 1.682, 19.993], [2.903, 0.371, 16.69], [5.343, 6.612, 20.878], [8.007, 5.389, 14.295], [8.994, 6.312, 20.913]]}, "structure_after_r2SCAN": {"cell_angstrom": [10.5, 10.5, 30.0], "elements": "Si O Si Si Si O O O O Si O O Si O O O O O Si O O Si O O Si Si O Si O Si O O O O Si O O Si O Si O O O Si Si O Si Si Si O Si O O O Si O O O O O O O O Si O O O O O Si O O O Hf Hf Hf Hf Hf Hf O Hf O Hf O O O O O Hf Hf O O O O Hf O O O Hf O O O O O Hf O O O O Hf Hf Hf Hf O O O O O O O O Hf O Hf O O O Hf O O O O Hf O O O O Hf O Hf O O Hf O Pm O W O O O O Pm O Pm O O W O Pm Pm O O Pm O O O O", "tags": "11110110001110111110001100100110001001000111100100111100011001000011011112122121111121212221122221111212121121221211221111211221112211222222122211111111111111111111111", "positions_angstrom": [[9.426, 8.227, 11.883], [1.277, 1.386, 14.44], [6.417, 6.066, 10.719], [2.692, 7.923, 9.511], [8.864, 7.868, 6.514], [4.068, 3.188, 16.524], [10.45, 2.112, 12.296], [5.533, 2.681, 6.851], [7.373, 4.471, 6.211], [2.384, 2.802, 9.067], [9.458, 7.601, 17.858], [9.288, 3.871, 10.509], [2.347, 6.895, 15.27], [10.433, 10.126, 8.742], [3.367, 9.412, 9.529], [8.979, 1.317, 9.973], [7.702, 9.649, 10.006], [3.233, 1.641, 9.811], [7.856, 8.089, 9.552], [9.747, 3.645, 5.563], [7.304, 3.575, 8.656], [9.928, 2.061, 5.943], [8.102, 7.995, 12.764], [0.198, 7.73, 12.694], [4.35, 5.27, 8.971], [6.373, 3.944, 7.362], [2.223, 7.63, 11.038], [0.784, 9.171, 7.73], [3.167, 4.187, 8.852], [10.123, 1.696, 17.324], [1.897, 4.006, 14.671], [6.188, 0.344, 5.833], [8.029, 0.079, 7.678], [1.421, 7.861, 8.416], [0.121, 3.261, 11.135], [2.064, 2.247, 7.604], [4.922, 0.519, 8.185], [5.872, 0.667, 12.38], [10.311, 8.581, 6.593], [8.949, 4.845, 6.344], [3.718, 6.763, 9.051], [2.475, 6.918, 13.635], [6.571, 7.466, 14.702], [8.545, 4.448, 9.221], [4.167, 0.334, 9.627], [1.906, 10.106, 7.047], [2.13, 1.106, 6.47], [8.408, 0.209, 10.992], [5.07, 1.144, 6.685], [5.334, 5.141, 7.703], [1.829, 7.96, 12.578], [6.453, 6.03, 12.32], [5.075, 0.374, 10.979], [7.77, 5.668, 9.923], [7.746, 10.481, 6.072], [3.649, 1.097, 5.887], [9.071, 6.394, 5.839], [5.203, 5.088, 10.327], [5.483, 1.898, 13.35], [9.815, 1.931, 7.572], [0.899, 1.515, 5.472], [9.226, 7.684, 10.39], [9.45, 4.824, 7.901], [9.256, 0.728, 8.511], [8.181, 7.773, 7.999], [7.981, 8.925, 5.633], [10.153, 3.009, 16.405], [9.531, 9.888, 11.869], [8.751, 1.072, 5.355], [7.358, 6.705, 13.481], [6.394, 7.576, 10.102], [1.005, 2.914, 9.844], [2.1, 7.57, 18.452], [7.354, 9.33, 23.955], [4.974, 5.461, 17.139], [9.104, 6.746, 22.856], [5.602, 1.495, 22.853], [3.92, 3.372, 20.371], [5.602, 6.744, 22.857], [3.034, 2.26, 12.743], [7.276, 5.379, 20.186], [3.873, 4.983, 18.853], [3.127, 9.109, 17.571], [5.652, 9.852, 13.343], [2.101, 10.625, 24.324], [10.465, 0.209, 16.661], [0.357, 5.338, 22.377], [2.263, 1.351, 20.848], [0.353, 9.333, 23.956], [2.102, 6.745, 22.86], [0.349, 10.587, 22.372], [2.031, 3.928, 20.542], [2.682, 8.456, 15.715], [3.851, 10.582, 22.369], [0.353, 4.081, 23.958], [7.354, 2.608, 22.566], [2.1, 2.931, 24.381], [5.916, 3.948, 20.159], [10.596, 4.458, 20.448], [7.416, 0.935, 11.981], [4.549, 7.456, 17.822], [9.104, 8.182, 24.383], [9.338, 1.421, 20.781], [5.602, 10.623, 24.326], [6.128, 8.379, 18.92], [0.354, 7.863, 22.565], [0.965, 6.324, 15.88], [6.503, 4.74, 16.172], [9.101, 10.624, 24.33], [3.822, 0.165, 20.192], [9.104, 1.495, 22.855], [3.853, 9.331, 23.954], [10.736, 7.394, 19.355], [2.102, 8.185, 24.384], [5.285, 1.496, 20.759], [0.412, 5.365, 18.754], [7.355, 10.581, 22.37], [3.852, 7.857, 22.568], [7.523, 9.668, 19.331], [2.205, 10.148, 19.042], [8.678, 1.191, 17.925], [8.867, 9.551, 17.685], [0.352, 2.615, 22.563], [6.862, 9.544, 15.08], [6.9, 8.853, 17.039], [7.354, 7.858, 22.566], [9.1, 5.373, 24.327], [3.556, 6.822, 19.802], [4.298, 8.71, 20.052], [8.673, 3.902, 19.945], [5.603, 2.931, 24.38], [3.849, 5.33, 22.374], [0.517, 0.596, 20.082], [1.852, 6.796, 20.782], [7.35, 5.332, 22.372], [3.852, 2.608, 22.566], [5.601, 5.372, 24.33], [3.851, 4.079, 23.957], [9.104, 2.932, 24.383], [2.1, 1.497, 22.852], [0.562, 2.035, 18.635], [5.603, 8.182, 24.38], [7.353, 4.079, 23.955], [2.102, 5.374, 24.336], [8.245, 6.503, 16.258], [6.87, 6.342, 18.382], [1.538, 2.887, 13.374], [8.826, 8.862, 15.553], [3.491, 5.881, 15.91], [8.026, 0.687, 14.702], [4.82, 10.261, 18.286], [1.502, 4.379, 16.902], [6.239, 2.141, 17.558], [10.146, 10.327, 14.335], [3.734, 2.027, 18.862], [5.482, 0.591, 15.733], [4.54, 1.568, 17.218], [1.024, 4.24, 12.083], [3.453, 0.33, 14.178], [6.79, 2.574, 15.124], [10.234, 9.388, 19.406], [2.036, 9.486, 13.045], [7.393, 1.859, 19.738], [3.112, 0.513, 16.502], [5.666, 6.741, 20.628], [8.373, 5.681, 14.144], [9.298, 6.412, 20.643]]}, "notes_on_the_results": {"known_limit": "Where our DFT code holds a lanthanide's 4f shell in the core, it uses pslibrary's PAW files with an added f projector. That projector was set by agreement with VASP, so a repeat in VASP isn't wholly independent. "}, "run_times": ["melt and quench of 2 cells with the learned potential PET-MAD, 64 runs (167 atoms): 3,200 to 5,192 s each on 4 vCPUs (AMD EPYC, Intel Xeon).", "r²SCAN relaxation in our DFT code, 128 runs (167 atoms): 168 to 844 s each on 16 vCPUs (AMD EPYC, Intel Xeon).", "HSE06 single point in our DFT code, 4 runs (167 atoms): 476 to 1,114 s each on 16 vCPUs (AMD EPYC, Intel Xeon)."]}